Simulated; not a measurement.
{"formula": "V6O7F5", "space_group": "P1", "property": "Bader charges", "method": {"name": "r²SCAN+U (U = 1 eV on V), with Bader's analysis of the density", "program": "our DFT code", "known_error": "In our tests on over 100 crystals, our DFT code's and VASP's mean charges of an element differed by 0.01 e in the median, and by about 0.3 e at most, in perchlorates, where our DFT code's match a calculation with all the electrons."}, "notes": ["Sites are numbered by element in the order of the structure's list, and are given only where an element's atoms differ by 0.05 e or more.", "A Bader charge is not an oxidation state: in a salt it's usually smaller, and in an alloy it also counts how the atoms share the space.", "Our own script averages the atoms' charges, and gives any maximum of the density on a bond between two like atoms of a non-metal or metalloid to those atoms.", "The remaining notes are on the crystal's structure and ground state.", "In our tests on oxides, the gap in r²SCAN with a U missed measured ones by 0.5 eV on average, and was about as often too wide as too narrow.", "r²SCAN+U can choose the wrong magnetic order, or give one to a crystal that really has none."], "values": {"mean_charges_e": {"V": 2.04, "O": -1.19, "F": -0.78}, "charges_of_unlike_sites_e": {"V1": 2.16, "V2": 2.0, "V3": 2.02, "V4": 2.0, "V5": 2.01, "V6": 2.01}, "mean_basin_volumes_Å3": {"V": 7.9, "O": 12.6, "F": 11.5}}, "structure": {"cell": {"a": 4.582, "b": 5.511, "c": 7.658, "alpha": 86.21, "beta": 89.74, "gamma": 89.89}, "sites": [["V", "1a", 0, 0, 0], ["V", "1a", 0.0015, 0.3113, 0.6355], ["V", "1a", 0.0153, 0.6463, 0.3348], ["V", "1a", 0.5121, 0.1497, 0.3182], ["V", "1a", 0.5413, 0.4665, 0.9768], ["V", "1a", 0.5705, 0.8226, 0.6617], ["O", "1a", 0.2262, 0.3584, 0.4113], ["O", "1a", 0.3236, 0.1808, 0.0767], ["O", "1a", 0.7217, 0.1139, 0.5456], ["O", "1a", 0.7361, 0.7808, 0.8938], ["O", "1a", 0.8171, 0.6191, 0.5505], ["O", "1a", 0.8323, 0.9431, 0.2186], ["O", "1a", 0.8343, 0.2766, 0.8796], ["F", "1a", 0.2236, 0.0108, 0.7511], ["F", "1a", 0.2327, 0.682, 0.0945], ["F", "1a", 0.3205, 0.8529, 0.4347], ["F", "1a", 0.3249, 0.5174, 0.749], ["F", "1a", 0.7284, 0.443, 0.2138]], "relaxed_in": "r²SCAN+U (U = 1 eV on V)", "starting_structure": "a calculated one from the Materials Project"}, "ground_state": {"method": "r²SCAN+U", "program": "our DFT code", "energy_above_hull_meV_per_atom": 30, "magnetic_order": "ferromagnetic"}, "run_times": {"this_property": ["Our DFT code, r²SCAN+U single point with Bader charges (18 atoms, 480 k-points, spin-polarised): 8.2 min on 16 vCPUs (Intel Xeon)."]}}